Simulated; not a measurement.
{"formula": "AgGaSe2", "space_group": "I-42d", "property": "point defect", "of": {"defect": "Si on Ga's site"}, "method": {"name": "DD-RSH-CAM supercell at one k-point, with the atoms held where r²SCAN left them after a search in PBEsol, and corrected for its size", "program": "VASP 6.6.1, with our DFT code for the band gap and the permittivities, and pydefect 0.10.1 for the correction", "known_error": "Seventeen donors' levels were 0.19 eV from measured ones on average, but the six deeper than 0.1 eV were 0.4 off and the worst 1.7."}, "notes": ["Charges from +1 to −1 were calculated, in a supercell of 48 atoms whose images lie 11.0 Å apart. There, at one mean-value k-point, away from Γ, VASP relaxed ten defect structures with PBEsol, and then, with r²SCAN, the best at each charge that the defect held. A relaxation stops, often at its first step in the second functional, once it is predicted to gain under 4 meV more in the first or 8 meV in the second, and that gain is counted. One that runs out of steps may have up to 50 meV left. The size correction (after Kumagai and Oba) uses a static permittivity of 10.6.", "VASP then ran DD-RSH-CAM on four of the defect's structures and on the perfect cell, with the atoms held. Those are the states that were stable in r²SCAN or might become so, and the hybrid hasn't tested any other charge. The valence-band top is the perfect cell's highest level, moved by r²SCAN's step from its k-point to the true top, and the gap of 1.9 eV is DD-RSH-CAM's by our DFT code. DD-RSH-CAM's share of exact exchange falls from 100% at short range to 13% at long range, which is the inverse of the crystal's electronic permittivity, and is half way between at 0.4 Å.", "A DX centre isn't ruled out, since the search has missed that deep state of charge −1 in other such donors. Only the nearest neighbours are listed, so longer bonds may be left out.", "A shallow level's depth isn't the hybrid's own, since the model takes its mass and permittivity from the study in r²SCAN.", "The remaining notes are on the crystal's structure and ground state.", "r²SCAN puts Cu's and Ag's filled d levels too high, so such a compound's gap is typically 0.6 to 1.1 eV too narrow, and can close."], "structure": {"cell": {"a": 6.016, "c": 10.995}, "sites": [["Ag", "4a", 0, 0, 0], ["Ga", "4b", 0, 0, 0.5], ["Se", "8d", 0.2823, 0.25, 0.125]], "relaxed_in": "r²SCAN", "starting_structure": "a measured one from the Crystallography Open Database"}, "values": {"host_band_gap_eV": 1.86, "stable_charges": [1, 0], "further_charges_may_be_stable": true, "transition_levels": [{"charges": "+1/0", "above_valence_band_eV": 1.85, "below_conduction_band_eV": 0.01, "kind": "shallow donor"}]}, "ground_state": {"method": "r²SCAN", "program": "our DFT code", "energy_above_hull_meV_per_atom": 0, "magnetic_order": "none"}, "notes_on_the_results": {"notes": ["As the Fermi level rises through the gap, the defect's charge goes from +1 to 0. (+1/0) is shallow: no deeper state of its electron was found, and a hydrogen-like model with a calculated band mass of 0.12 free-electron masses binds it by roughly 0.014 eV. No negative state was found to be stable in the gap (though the crossing (+1/−1) lies only 0.42 eV inside the conduction band).", "Counting from the valence-band top, the study from r²SCAN's energies, in HSE06's gap of 1.4 eV, has (+1/0) shallow, about 0.014 eV from the conduction-band bottom by a hydrogen-like model.", "At a charge of +1, it has 4 Se at 2.31 Å, where Ga had 4 Se at 2.42 Å."]}, "run_times": {"this_property": ["Our DFT code, r²SCAN DFPT permittivity and Born charges with their ground state (8 atoms, 5×5×5 k-mesh, 5×5×5 k-mesh for the density and further k-points of its own for the field's response): 75 s on 4 vCPUs (Intel Xeon 6975P-C).", "Our DFT code, RPA@r²SCAN dielectric matrix at one q-point with its ground state (8 atoms, 4 k-points, 830 empty bands, 150 eV screening cutoff): 22 s on 16 vCPUs (AMD EPYC).", "Our DFT code, DD-RSH-CAM single point (8 atoms, 75 k-points): 48 s on 16 vCPUs (AMD EPYC).", "Our DFT code, DD-RSH-CAM's screened stand-in single point with band energies (8 atoms, 75 k-points, bands at 2 k-points): 63 s on 16 vCPUs (Intel Xeon).", "Our DFT code, r²SCAN single point (8 atoms, 75 k-points): 5 s on 4 vCPUs (Intel Xeon 6975P-C).", "Our DFT code, HSE06 single point with band energies (8 atoms, 75 k-points, bands at 2 k-points): 47 s on 16 vCPUs (AMD EPYC).", "Our DFT code, r²SCAN single point with band energies (8 atoms, 5×5×5 k-mesh, bands at 4 k-points): 12 s on 4 vCPUs (AMD EPYC).", "Our DFT code, r²SCAN DFPT Γ-point phonons, permittivity and Born charges with their ground state (8 atoms, 5×5×5 k-mesh, 5×5×5 k-mesh for the density and further k-points of its own for the field's response): 45 s on 16 vCPUs (AMD EPYC).", "pydefect, finite-size charge corrections, 11 runs: 2 to 3 s each on 4 vCPUs, summing to 25 s.", "Its runs, timed or not, include those on the perfect crystal, and the semilocal search for the defect's structures."]}}